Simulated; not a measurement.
{"formula": "Cu2FeTi3(PO4)6", "space_group": "P1", "property": "orbital make-up of the electronic states", "method": {"name": "r²SCAN+U (U = 3 eV on Cu, 2.5 eV on Fe and 1.4 eV on Ti), with Löwdin's projections of the states", "program": "our DFT code", "known_error": "In our tests on eleven compounds of Cr to Ni, VASP's U, which acts on other orbitals than our DFT code's, gave the d states 1 to 9 points more of the valence edge, in one made the lowest empty state another band's, and moved the d states' centre up by up to 0.4 eV and the anion's p down by up to 0.6 in the five where those were compared, while another choice of orbitals often changes a share by 10 to 60% of itself."}, "notes": ["Our DFT code projects the states on free atoms' orbitals, made orthogonal by Löwdin's method, and our own script averages over energy, so counts and shares are approximate.", "A shell's centre is the mean energy of the middle 80% of its filled states, over all its element's atoms, and its marks are the means around their 10% and 90% points. Its count includes its share of the bonds, so a formally empty shell has one too.", "What a shell has below the lowest energy that is counted, as in the 2s bands of N, O and F, is left out, so its count can be short.", "Energies are from the Fermi level, and states are counted down to −12 eV. A shell may have gaps between its marks, so its centre is a mean and needn't be a level. Weight in a distant band can pull a mark far out, and the centre too.", "The U lowers the filled states of the shell that it acts on and raises the empty ones, so these figures depend on its size.", "Densities of states are of both spins, and are converged to about 5%, except beside narrow peaks and in dips. Those at the Fermi level are averaged over about 0.1 eV, so beside a steep edge they take in its tail.", "The rest of the states lies in shells that aren't named, such as most elements' outer s, or in no orbital, as between the atoms. Most metals' empty p shells aren't projected on, so their neighbours' counts and shares take in part of that weight.", "The remaining notes are on the crystal's structure and ground state.", "r²SCAN+U can choose the wrong magnetic order, or give one to a crystal that really has none.", "With a U, an order of the d orbitals can distort a crystal far more than it really does."], "caution": "The crystal's structure or ground state is in some doubt; see the notes after the results.", "structure": {"cell": {"a": 8.44, "b": 8.561, "c": 8.579, "alpha": 60.21, "beta": 61.04, "gamma": 60.48}, "sites": [["Cu", "1a", 0, 0, 0], ["Cu", "1a", 0.4817, 0.5662, 0.3649], ["Fe", "1a", 0.4283, 0.8688, 0.8458], ["Ti", "1a", 0.0739, 0.6491, 0.6447], ["Ti", "1a", 0.564, 0.153, 0.1414], ["Ti", "1a", 0.9141, 0.3701, 0.3652], ["P", "1a", 0.2317, 0.9811, 0.2397], ["P", "1a", 0.2366, 0.5544, 0.9635], ["P", "1a", 0.2531, 0.2625, 0.5335], ["P", "1a", 0.7409, 0.7608, 0.459], ["P", "1a", 0.7502, 0.4631, 0.0306], ["P", "1a", 0.7568, 0.0422, 0.7537], ["O", "1a", 0.0569, 0.1342, 0.3099], ["O", "1a", 0.0619, 0.5037, 0.1223], ["O", "1a", 0.0733, 0.3285, 0.4846], ["O", "1a", 0.2153, 0.9688, 0.0759], ["O", "1a", 0.2223, 0.746, 0.9512], ["O", "1a", 0.2382, 0.0994, 0.7212], ["O", "1a", 0.2468, 0.5719, 0.7725], ["O", "1a", 0.2489, 0.7855, 0.403], ["O", "1a", 0.2652, 0.4297, 0.5456], ["O", "1a", 0.4169, 0.019, 0.181], ["O", "1a", 0.4205, 0.391, 0.0043], ["O", "1a", 0.4313, 0.205, 0.3709], ["O", "1a", 0.5587, 0.8102, 0.6162], ["O", "1a", 0.567, 0.6237, 0.001], ["O", "1a", 0.5748, 0.0079, 0.8083], ["O", "1a", 0.741, 0.4372, 0.2275], ["O", "1a", 0.7425, 0.6004, 0.4237], ["O", "1a", 0.7506, 0.931, 0.271], ["O", "1a", 0.757, 0.2332, 0.5931], ["O", "1a", 0.7643, 0.2703, 0.0445], ["O", "1a", 0.7725, 0.0483, 0.9244], ["O", "1a", 0.9194, 0.7016, 0.5078], ["O", "1a", 0.9303, 0.5044, 0.8739], ["O", "1a", 0.9355, 0.8794, 0.6951]], "relaxed_in": "r²SCAN+U (U = 3 eV on Cu, 2.5 eV on Fe and 1.4 eV on Ti)", "starting_structure": "a calculated one from the Materials Project"}, "values": {"filled_shells": {"Cu 3d": {"electrons_per_atom": 9.5, "centre_eV": -2.89, "lower_mark_eV": -5.2, "upper_mark_eV": -1.2}, "Fe 3d": {"electrons_per_atom": 5.6, "centre_eV": -7.27, "lower_mark_eV": -9.3, "upper_mark_eV": -3.4}, "Ti 3d": {"electrons_per_atom": 1.9, "centre_eV": -5.69, "lower_mark_eV": -8.9, "upper_mark_eV": -2.9}, "P 3p": {"electrons_per_atom": 1.0, "centre_eV": -6.9, "lower_mark_eV": -8.3, "upper_mark_eV": -4.0}, "O 2p": {"electrons_per_atom": 5.0, "centre_eV": -4.67, "lower_mark_eV": -8.3, "upper_mark_eV": -2.2}}, "states_at_the_fermi_level_per_eV_per_atom": 0.27, "mean_states_per_eV_per_atom_in_ranges_from_the_fermi_level": {"−1.5 to 0 eV": 0.075, "−0.3 to 0 eV": 0.095, "0 to 0.3 eV": 0.09, "0 to 1.5 eV": 0.074}, "shares_at_the_fermi_level_percent": {"Cu 3d": 76, "O 2p": 17, "Ti 3d": 1, "P 3p": 1, "the rest": 5}, "states_at_the_fermi_level_per_eV_per_atom_of_its_element": {"Cu 3d": 3.69, "Fe 3d": 0.006, "Ti 3d": 0.032, "P 3p": 0.011, "O 2p": 0.068}}, "ground_state": {"method": "r²SCAN+U", "program": "our DFT code", "energy_above_hull_meV_per_atom": 17, "magnetic_order": "ferrimagnetic", "kind_of_order_is_decided_in_this_method": false}, "notes_on_the_results": {"notes": ["Within 1.5 eV of the Fermi level the density of states, per eV and atom and averaged over about 0.1 eV, is highest (0.45) at +1.35 eV. Unaveraged, it is under 0.002, as in a gap or a very light band, from about +0.07 to +1.27 eV.", "The remaining notes are on the crystal's structure and ground state.", "The crystal's relaxation moved far from the starting structure.", "The crystal's relaxation began in space group R3 with 36 atoms in the primitive cell, and didn't keep that symmetry.", "The lowest calculated mixture of competing phases rests on the fitted energy of Cu, with which that metal's compounds are usually off by 0.1 eV for each of its atoms, and seldom by over 0.3. Alloys and other metal-rich compounds of Cu are left out in r²SCAN+U, and one of them might lower the mixture.", "The magnetic order is undecided, since the lowest states are too close to rank with confidence.", "The electrons with a U may settle in several states, and this is the lowest that a search found in this cell.", "The ground state's Fermi level lies less than 0.1 eV above a gap of about 1.0 eV, with 1 electron between them for every 36 atoms, and less than 0.1 eV below a gap of about 1.3 eV, with 1 hole between them for every 36 atoms.", "The crystal comes out as a metal with its U, which suits insulators: a U favours moments, and an order of charges or orbitals that would open a gap can be missed."]}, "run_times": {"this_property": ["Our DFT code, r²SCAN+U single point with density of states (36 atoms, 5×5×5 k-mesh, 10×10×10 k-mesh for the density of states, spin-polarised): 24 min on 16 vCPUs (AMD EPYC)."]}}